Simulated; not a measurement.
{"what": "the P 2p, Si 2p and O 1s XPS lines at a defect", "defect": "a dangling bond on Si, backed by three Si (a model of the Pb1 centre)", "passivant": "P in place of the Si", "place": "1.1 Å into the Si from interface 2, Si(001) under Si₄O₅N₂", "stack": "Si₄O₅N₂ on Si(001)", "series": ["XPS lines: one dangling bond's passivants (at H122, a dangling bond on Si, backed by three Si (a model of the Pb1 centre)) in a stack of Si₄O₅N₂ on Si(001), by the passivant", "XPS lines: P in place of the Si on the dangling bonds in a stack of Si₄O₅N₂ on Si(001)"], "model": "The clean cell has 236 atoms and is 11.5 × 11.5 Å in the plane. It repeats 18 Å of Si and 11 Å of amorphous Si₄O₅N₂, with no vacuum. In the plane the Si has r²SCAN's lattice constant (a = 5.444 Å). The film is one small, fully bonded network of about 2.4 g/cm³, which stands in for the glass. The channel's atoms with one, two and three bonds to O or N number 4, 4 and 1 at interface 1, and 4, 5 and 3 at interface 2. The cell is one of 48 networks that were annealed by switching bonds under a model of springs, with six H atoms on chosen sorts of site. The learned potential PET-MAD relaxed the lowest, and r²SCAN chose among eight for a low energy, a clean gap, a small field in the channel and a usual density. The cell was aged until 47 anneals and pushes with PET-MAD proposed nothing that r²SCAN put 0.01 eV lower. r²SCAN then relaxed its atoms and its period. A real interface has many local structures, and this is only one.", "method": "XPS binding energies by ΔSCF in VASP 6.6.1, with plane waves to 420 eV and PAW potentials, in the screened hybrid HSE06, the meta-GGA r²SCAN and the GGA PBEsol, each self-consistent. A binding energy is the total energy with one core electron taken from one atom, less the ground state's, with the atoms held. The valence electrons relax about the hole. The hole is spherical and has no spin, and the other core electrons are frozen, so there are no multiplets, spin–orbit splittings, satellites or widths. The structures were relaxed beforehand in our DFT code's HSE06. The runs have the one k-point (¼, ¼, ¼). The electron leaves the cell, and the hole's periodic images are removed by this study's own solution of Komsa and Pasquarello's model, with the layers' calculated optical permittivities. That leaves a lone hole at its nearest interface, with the thick layer on each side going on for ever, and with any layer of under 8.5 Å between them as it is. No layer has free carriers. The defect has the lowest form that a search found near its site, from starts that were built by rule or proposed by learned potentials. It's named as it was built, and its bonds show what it became. Only a few of the added and near atoms have a hole. Most near ones were picked for a bond to an added atom or for the largest change of their potential in our DFT code, so they aren't typical. Each charge has the spin that a search for lower electronic states found in our DFT code, and keeps it with the hole. Of the charges that stayed at the defect, those given are up to three that HSE06 has lowest as the Fermi level crosses the gap of Si, with the one at its top, and the neutral one of a bare O vacancy. None under −4 was tried, and those over +4 only for some impurities and added protons. The defect's own images are removed by that model too, with static permittivities, and its cell is lined up with the clean stack at the far atoms. The PAW files are H, N, O, P_GW and Si_GW. VASP's warning from BRMIX comes once, as a charged cell's run starts from neutral atoms' densities, and is harmless there. Where mixing didn't settle, a run went on by direct minimisation, and any error from FEXCP is that first try's.", "known_errors": "Against measurements, this study's HSE06 values (r²SCAN's at metals) were off on average by 0.32 eV (28.4%) in 55 shifts of atoms at interfaces or defects (with the right sign in 50 of the 51 of 0.3 eV or more), 0.33 eV (12.1%) in 16 shifts between layers (with the right sign in 16 of the 16 of 0.3 eV or more) and 0.42 eV (42% of a typical shift of 1 eV) in 38 lines counted from another element's or from a metal's Fermi level. Our marks are 25% with nine right signs in ten for each of the first two groups, and 0.5 eV for the third. By those, the first misses. Without GeO₂'s values, whose miss led us to change Ge's PAW file, the first group was 0.29 eV (26.6%) off, and the first misses. 49 more measured values have no calculated one. A measured peak's assignment to a bonding is itself often inferred, and some were measured on another shell, as Ga's and Ge's 3d. Of the shifts in the first two groups, Si's 36 were 0.20 eV (10.8%) off; O's 12 were 0.50 eV (32.1%) off. As a test of the frozen core, HSE06's shifts between gas molecules were set against all-electron ΔSCF in PySCF: P 2p was, on average over 2 shifts, 0.44 eV (8%) too large; Si 2p was, on average over 5 shifts, 0.26 eV (12%) too large; O 1s was, on average over 15 shifts, 0.02 eV (1%) off. In r²SCAN, a cell of twice the area moved six shifts in three clean stacks by up to 0.04 eV (4% of a shift of 1 eV), and a 4 × 4 mesh of k-points by up to 0.01. A shift between two layers includes this model's interface dipole. Its error can only be judged from the band offsets, which have the functional's own error too. Over this study's defects the size checks average 0.02, 0.03 and 0.07 eV at charges 0, ±1 and ±2 (about 9, 3 and 6% of the initial-state changes), though far-reaching forms have none. At ±3 and ±4, where few have one, the correction for the defect's images averages 0.4 eV (25%). No higher charge has one, so those are the least sure. ", "conventions": "A shift is positive where the binding energy is higher, and counts from a layer's mean line in the clean stack: Si 2p from that of the Si and O 1s from that of the amorphous Si₄O₅N₂. A mean line is that of the layer's regular inner atoms, with their mean initial state and the mean screening of up to three of them. A shift's initial-state part is that of the core's Kohn–Sham level in the ground state, and its final-state part is the rest, which comes from how the hole is screened. Each binding energy is calculated as a difference from the same line in a gas, and put on an absolute scale by the measured P 2p₃/₂ at 136.87 eV in PH₃ (as given in Perry, J. Am. Chem. Soc., 97, 4899, 1975, on an old scale that is probably about 0.2 eV low), Si 2p at 107.3 eV in SiH₄ (as given in Ozaki, arXiv:1607.05544, 2016) and O 1s at 539.9 eV in H₂O (as given in Huang, J. Chem. Theory Comput., 20, 7990, 2024). A shift uses no measured value. The valence edge of Si is its bulk's, at the layer's middle in the clean stack, in each functional's own bands, and a crystal's includes spin–orbit coupling. Its distance from this cell's last filled level is our DFT code's, with r²SCAN's for PBEsol. A measurement from the Fermi level is higher by that level's height over the edge. An IAO charge is an atom's charge in our DFT code's intrinsic atomic orbitals, in HSE06, without the hole. Atoms keep their numbers in the clean stack. A depth counts from the plane that divides two layers, which an interface's own atoms can lie on either side of. Both interfaces are Si(001) under Si₄O₅N₂. Added atoms follow the last. A change is an atom's binding energy with the defect, less its own in the clean stack. Places in Å count from the defect's centre, with z across the layers.", "mean_lines_of_the_clean_stack": [{"line": "Si 2p", "layer": "Si", "inner_atoms": 81, "of_which_a_hole_counts_in_the_mean": 1, "shift_eV": "the zero", "Si 2p binding energy from the valence edge of Si, eV": {"HSE06": 99.16, "r²SCAN": 99.3, "PBEsol": 99.62}, "standard_deviation_of_their_initial_state_shifts_in_PBEsol_eV": 0.12, "slope_of_the_layer's_initial_state_shifts_along_z_in_PBEsol_eV_per_nm": 0.03, "part of the line that is screening by the other layers, in the continuum model, eV": 0.02}, {"line": "Si 2p", "layer": "amorphous Si₄O₅N₂", "inner_atoms": 14, "of_which_a_hole_counts_in_the_mean": 3, "shift_eV": {"HSE06": 3.64, "r²SCAN": 3.76, "PBEsol": 3.39}, "Si 2p binding energy from the valence edge of Si, eV": {"HSE06": 102.8, "r²SCAN": 103.06, "PBEsol": 103.01}, "standard_deviation_of_their_initial_state_shifts_in_PBEsol_eV": 0.24, "slope_of_the_layer's_initial_state_shifts_along_z_in_PBEsol_eV_per_nm": -0.26, "part of the line that is screening by the other layers, in the continuum model, eV": -0.2}, {"line": "O 1s", "layer": "amorphous Si₄O₅N₂", "inner_atoms": 17, "of_which_a_hole_counts_in_the_mean": 3, "shift_eV": "the zero", "O 1s binding energy from the valence edge of Si, eV": {"HSE06": 532.01, "r²SCAN": 532.35, "PBEsol": 532.5}, "standard_deviation_of_their_initial_state_shifts_in_PBEsol_eV": 0.14, "slope_of_the_layer's_initial_state_shifts_along_z_in_PBEsol_eV_per_nm": -0.26, "part of the line that is screening by the other layers, in the continuum model, eV": -0.19}], "the_same_atoms_in_the_clean_stack": [{"atom": "Si10", "place": "2.4 Å into the Si from interface 2", "bonds_angstrom": {"Si4": 2.302, "Si22": 2.316, "Si19": 2.323, "Si2": 2.329}, "iao_charge": -0.11, "Si 2p shift, eV": {"HSE06": -0.4, "r²SCAN": -0.39, "PBEsol": -0.37}, "parts_of_PBEsol's_shift_eV": {"initial_state": -0.52, "final_state": 0.15}}, {"atom": "O121", "place": "0.6 Å into the Si from interface 2", "bonds_angstrom": {"Si3": 1.616, "Si14": 1.672}, "bond_angles_degrees": [118], "iao_charge": -0.89, "O 1s shift, eV": {"HSE06": -1.42, "r²SCAN": -1.42, "PBEsol": -1.37}, "parts_of_PBEsol's_shift_eV": {"initial_state": -0.3, "final_state": -1.07}}], "with_the_defect": [{"charge": "0", "net_spin_moment_mu_B": 0, "Fermi levels at which our DFT code's HSE06 has it lowest of the charges that stayed at the defect, in eV over the valence edge of Si where that layer comes nearest, in a gap of 1.13 eV": [0.0, 1.13], "place": "0.9 Å into the Si from interface 2", "new_bonds_angstrom": {"Si3–P237": 2.24, "Si10–P237": 2.29, "Si11–P237": 2.3}, "atoms_with_a_hole": [{"atom": "P237", "which": "added", "place": "0.9 Å into the Si from interface 2", "bonds_angstrom": {"Si3": 2.241, "Si10": 2.288, "Si11": 2.301}, "bond_angles_degrees": [101, 102, 109], "iao_charge": -0.28, "P 2p₃/₂ binding energy from the valence edge of Si, eV": {"HSE06": 128.28, "r²SCAN": 128.49, "PBEsol": 128.76}}, {"atom": "Si10", "which": "bonded to the added P", "place": "2.3 Å into the Si from interface 2", "bonds_angstrom": {"P237": 2.288, "Si22": 2.319, "Si4": 2.328, "Si19": 2.344}, "iao_charge": 0.02, "Si 2p shift, eV": {"HSE06": 0.02, "r²SCAN": 0.03, "PBEsol": 0.0}, "parts_of_PBEsol's_shift_eV": {"initial_state": -0.12, "final_state": 0.12}, "change_eV": {"HSE06": 0.42, "r²SCAN": 0.42, "PBEsol": 0.37}, "parts_of_PBEsol's_change_eV": {"initial_state": 0.4, "final_state": -0.03}}, {"atom": "O121", "which": "3.2 Å from the defect's centre", "place": "0.6 Å into the Si from interface 2", "bonds_angstrom": {"Si3": 1.612, "Si14": 1.68}, "bond_angles_degrees": [119], "iao_charge": -0.89, "O 1s shift, eV": {"HSE06": -1.32, "r²SCAN": -1.33, "PBEsol": -1.29}, "parts_of_PBEsol's_shift_eV": {"initial_state": -0.22, "final_state": -1.07}, "change_eV": {"HSE06": 0.09, "r²SCAN": 0.09, "PBEsol": 0.08}, "parts_of_PBEsol's_change_eV": {"initial_state": 0.08, "final_state": 0.0}}], "near_atoms_angstrom": {"P237": [0.0, 0.0, 0.0], "Si3": [2.23, -0.02, -0.22], "Si10": [-0.33, 1.76, 1.42], "Si11": [-0.33, -1.97, 1.15], "O233": [-2.85, -0.28, -0.75], "O232": [2.61, 0.88, -1.49], "O121": [2.79, -1.53, -0.29], "O120": [3.22, 0.5, 0.97], "O208": [0.15, 0.04, -3.51], "Si23": [1.47, -2.01, 2.66], "Si172": [-2.75, -0.53, -2.35], "N133": [-1.68, -1.79, -2.77], "Si4": [-0.35, 3.76, 0.22], "Si22": [1.48, 1.99, 2.85], "O214": [-2.32, 0.87, -3.06], "Si20": [-2.31, -1.99, 2.51], "Si19": [-2.37, 1.85, 2.57]}, "PBEsol's initial-state changes of the near atoms' lines, with no hole, eV": {"Si3 2p": 0.3, "Si10 2p": 0.4, "Si11 2p": 0.31, "O233 1s": -0.05, "O232 1s": 0.06, "O121 1s": 0.08, "O120 1s": 0.05, "O208 1s": -0.04, "Si23 2p": -0.08, "Si172 2p": -0.05, "N133 1s": -0.05, "Si4 2p": 0.08, "Si22 2p": -0.02, "O214 1s": -0.04, "Si20 2p": 0.04, "Si19 2p": 0.07}}], "agreement_of_the_functionals_on_the_changes": {"margin": 0.1, "all methods": {"on_each_atom's_sign": {"agree": 1, "disagree": 0, "too_close_to_tell": 1}, "on_each_pair's_order": {"agree": 1, "disagree": 0}}, "r²SCAN against HSE06": {"on_each_atom's_sign": {"agree": 1, "disagree": 0, "too_close_to_tell": 1}, "on_each_pair's_order": {"agree": 1, "disagree": 0}, "mean_difference": 0.0, "mean_absolute_difference_as_percent_of_the_mean_size": 0.0, "mean_absolute_difference_in_changes_between_atoms_as_percent_of_their_mean_size": 0.0}, "PBEsol against HSE06": {"on_each_atom's_sign": {"agree": 1, "disagree": 0, "too_close_to_tell": 1}, "on_each_pair's_order": {"agree": 1, "disagree": 0}, "mean_difference": -0.03, "mean_absolute_difference_as_percent_of_the_mean_size": 11.8, "mean_absolute_difference_in_changes_between_atoms_as_percent_of_their_mean_size": 12.1}}, "median minutes for one hole on 32 CPUs, with each functional starting from the last one's orbitals": {"PBEsol": 3.3, "r²SCAN": 3.6, "HSE06": 16.0}, "run_times": ["single points of the ground state in VASP, in PBEsol, then r²SCAN, then HSE06, 2 runs (235 to 236 atoms): 1,782 to 2,140 s each on 32 vCPUs (AMD EPYC, Intel Xeon).", "single points with a core hole in VASP, in PBEsol, then r²SCAN, then HSE06, 12 runs (235 to 236 atoms): 923 to 1,903 s each on 32 vCPUs (AMD EPYC, Intel Xeon)."]}